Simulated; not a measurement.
{"formula": "Fe2GeO4", "space_group": "I4_1/a", "property": "a magnetic insulator's quasiparticle gap, and each spin's band edges", "method": {"name": "spin-polarised G₀W₀, starting from the crystal as relaxed in r²SCAN+U (U = 2.5 eV on Fe)", "program": "VASP 6.6.1", "settings": {"start": "r²SCAN+U"}, "as_run": ["The shifts are those of like states in self-consistent r²SCAN+U, at the edges' k-points and others near them in energy. That run has a U of 4 eV, starts from the collinear filling of the d orbitals, and tries no other."], "by_quantity": ["band gap, least direct gap: G₀W₀ from r²SCAN+U", "band gap: G₀W₀ from r²SCAN+U with spin–orbit coupling"], "spin_orbit_shift_from": {"band gap": "r²SCAN+U"}, "in_general": "One step of many-body perturbation theory corrects each spin's band edges, in the ground state's magnetic order. Multiplets and phonons are left out, as is spin–orbit coupling unless named. Against 15 magnets' measured, mostly optical gaps, G₀W₀ from r²SCAN missed by 0.35 eV on average. From HSE06 it was near for Mn²⁺, and otherwise 0.8–1.8 eV too wide. In one more, nearly gapless in r²SCAN, both were far too narrow. VASP calculates every self-energy. Our own scripts extrapolate its results in mesh and basis, carry the basis's effect from state to state by a fit, interpolate between k-points, and add spin–orbit shifts from r²SCAN+U, or else PBEsol+U.", "caveats": ["In tests on several magnets, a second GW code with other pseudopotentials gave gaps up to 0.6 eV wider or narrower, which the stated numerical error doesn't cover.", "Iron's U was chosen here to suit measured enthalpies, one measured voltage and the measured band gap of Fe₂O₃."]}, "notes": ["G₀W₀ from r²SCAN+U, by VASP, on its structure and magnetic order from r²SCAN+U, with the screening's full dependence on frequency and without spin–orbit coupling or phonons. The start has a U of 2.5 eV on Fe, on which the result depends. G₀W₀'s self-energy takes that term's place."], "caution": "Some of these results are doubtful; see the notes after them.", "structure": {"origin_choice": 2, "cell": {"a": 5.953, "c": 8.469}, "sites": [["Fe", "8c", 0, 0, 0], ["Ge", "4b", 0, 0.25, 0.625], ["O", "16f", 0.0054, 0.0062, 0.7463]], "relaxed_in": "r²SCAN+U (U = 2.5 eV on Fe)", "starting_structure": "a measured one from the Crystallography Open Database"}, "values": {"band_gap_by_G₀W₀_from_r²SCAN+U_in_eV": 1.97, "least_direct_gap_within_one_spin_by_G₀W₀_from_r²SCAN+U_in_eV": 2.0, "splitting_of_the_conduction_edge_between_the_spins_by_G₀W₀_from_r²SCAN+U_in_eV": 0, "splitting_of_the_valence_edge_between_the_spins_by_G₀W₀_from_r²SCAN+U_in_eV": 0, "edges_in_opposite_spins_by_G₀W₀_from_r²SCAN+U": false, "band_gap_of_the_r²SCAN+U_run_from_which_G₀W₀_starts_in_eV": 1.2, "margin_from_the_conduction_edge_up_to_the_lowest_empty_d_level_by_G₀W₀_from_r²SCAN+U_in_eV": 1.27, "band_gap_by_G₀W₀_from_r²SCAN+U_with_spin–orbit_coupling_in_eV": 1.97, "splitting_of_the_conduction_edge_between_the_spins_by_G₀W₀_from_r²SCAN+U_with_spin–orbit_coupling_in_eV": 0, "margin_from_the_conduction_edge_up_to_the_lowest_empty_d_level_by_G₀W₀_from_r²SCAN+U_with_spin–orbit_coupling_in_eV": 1.27}, "notes_on_the_results": {"notes": ["Band gap by G₀W₀: 1.97 eV, indirect. The least direct gap is 2.00 eV. That is in the zone of the magnetic cell, which is twice as large as the crystal's primitive cell and folds its bands. Other k-points, in another valley or along a flat band, lie so near an edge in energy that whether the gap is direct is too close to tell.", "By their charge within the atoms' spheres, the states at the top are 88% Fe d, and those at the bottom 20% O s, 10% Fe d and 10% Ge s. At the k-points that were calculated, the lowest empty level with 35% or more of its charge in d orbitals lies 1.27 eV above the bottom. It has 57% in them, with most on Fe. In r²SCAN+U that margin is 0.93 eV. In these runs r²SCAN+U's own gap is 1.20 eV. The electrons' permittivity ε∞, in the RPA on r²SCAN+U's orbitals, is 4.2 on the finest mesh. The quasiparticles' weights Z are 0.70 at the top and 0.81 at the bottom.", "Convergence: meshes of 2 and 8 k-points, with the screening and the empty bands cut off at 100 eV, put the two edge states 1.73 eV apart. Extrapolating the mesh changes that by +0.01 eV, and extrapolating the basis by +0.23 eV. These steps are numerical, and only their sum is G₀W₀'s gap. The basis's effect was found on a coarse mesh, in the chemical cell with parallel spins, with cutoffs of up to 370 eV, and carried to these states by a fit on their orbitals. The gap's numerical error is about ±0.17 eV, mostly from the basis.", "With spin–orbit coupling and the spins along c, the gap is 1.97 eV and the lowest empty d level lies 1.27 eV above the bottom. The shifts are those of like states in self-consistent r²SCAN+U, at the edges' k-points and others near them in energy. That run has a U of 4 eV, starts from the collinear filling of the d orbitals, and tries no other."], "on_the_method": {"caveats": ["Its least direct gap is in the zone of its magnetic cell, which is larger than the crystal's primitive cell and folds its bands, so an indirect gap can appear direct.", "The gap's numerical error is about ±0.17 eV, mostly from the basis."], "uncertainty_of_the_calculation": {"band gap": "0.17 eV"}}}, "run_times": {"this_calculation": ["VASP, G₀W₀@r²SCAN+U quasiparticle energies with their ground state, 2 runs (100 eV screening cutoff, spin-polarised): 3.5 min (14 atoms, 4 k-points, 416 bands) and 7.1 min (28 atoms, 2 k-points, 832 bands) on 16 vCPUs (AMD EPYC).", "VASP, G₀W₀@r²SCAN+U quasiparticle energies with their ground state, 3 runs (spin-polarised): from 23 min (14 atoms, 4 k-points, 1,504 bands, 260 eV screening cutoff) to 84 min (14 atoms, 4 k-points, 2,496 bands, 370 eV screening cutoff) on 32 vCPUs, summing to 2.4 h.", "VASP, r²SCAN+U band energies with and without spin–orbit coupling, including their ground state (28 atoms, 2 k-points, spin-polarised): 25 min on 16 vCPUs (AMD EPYC).", "Together these used 87 vCPU-hours."]}}